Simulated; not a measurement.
{"step": "CoCl2* + SiI3* → CoCl* + SiClI3*", "face": "CoSi₂(110)", "about": "Part of a network of reactions for the thermal atomic layer deposition of CoSi2 on itself. The slab was cut from the crystal at rev-vdW-DF2's lattice (a = 5.349 Å), and is 7.6 Å thick, with its lowest 60% of atoms held and Co and Si outermost. In rev-vdW-DF2 its surface energy is 16% above that of the lowest face that was tried, (111), at chemical potentials midway between those of the film's equilibria with its two neighbouring solids. In rev-vdW-DF2's tests of this slab with Cl, CO and an adatom, a finer k-mesh than the energies' moved an energy of adsorption by up to 0.03 eV (1.8%), a wider cell (where the site was the same) by 0.02 eV (1.3%), and more held layers by 0.03 eV (1.8%), where the percentages are of those energies' mean size.", "method": "Plane-wave PAW DFT in our DFT code. rev-vdW-DF2 made the structures and vibrations, from starts that learned potentials proposed, and r²SCAN+rVV10, optB88-vdW and RPBE are single points on those structures. optB88-vdW is close kin to rev-vdW-DF2, so their agreement shows little, and RPBE has no dispersion, so it binds large fragments too weakly. A star marks what is adsorbed. Each fragment is alone in its cell on a clean face, where a film that grows is crowded and rough. Energies are electronic, with no zero-point energy unless they say so. The slab is Co30Si60, with its lowest 54 atoms held, in a cell of 1.21 nm² by 25 Å, with a dipole correction. Its k-mesh is 2×2 shifted for structures and 3×3 shifted for energies, which are extrapolated from a Gaussian smearing of 0.2 eV. Each energy had a search for lower electronic states. rev-vdW-DF2's also tested for a magnet, and the other methods have spin only where it found one. Wavenumbers are with the slab held still, so by the reduced mass the stretch of a bond to one of its atoms is too low, by up to about half where that atom is much the lighter. Reactants and products are each at their lowest found, and apart, from runs that aren't among those timed here. For a metal complex that any cycle doses, a whole silane, H2, O2, O3 and N2O, that is only among the forms in which it lands from the gas. Atoms count as bonded within 1.22 times the sum of their covalent radii plus 0.1 Å, and hollows of different stacking aren't told apart.", "search": "The learned potential PET-MAD began 36 scans and 80 guesses with the bonds half made, and refined the lowest, which it also tried at 24 other places. Another learned potential climbed from 32 copies of the lowest tops. DFT tried 1 of the lowest paths, and a lower one may exist. Moves between sites and conformers are taken to be faster than the step. One calculator jumped between all these structures, which is the likely cause of any warning on its trajectory's energy.", "known_errors": ["Against 15 barriers of small molecules on Ru, Rh, Ir and NiAl, derived from measurements (three are those of functionals that match molecular beams, one of them RPBE), the mean absolute error was 0.41 eV (46% of the mean size) in rev-vdW-DF2, 0.50 (55%) in r²SCAN+rVV10, 0.35 (39%) in optB88-vdW and 0.16 (18%) in RPBE. On average rev-vdW-DF2 put the 7 from the gas 0.56 eV (77%) too low, the 5 splittings on the surface 0.29 eV (31%) too low and the 3 recombinations 0.28 eV (22%) too high. In rev-vdW-DF2, 29 differences between them of over 0.2 eV (0.87 on average) were 58% off, and 86% had the right sign. So rev-vdW-DF2 missed our pass mark (0.2 eV and 25%, with differences under 50% off and 85% right in sign). RPBE met it. Trends between faces are barely tested. No measured case had a halogen, a precursor or a large ligand, or was on Mo or a silicide.", "In all 26 whole reactions that were checked against tabulated enthalpies (of metal halides, carbonyls and RuO₄), all four methods put the way from the gaseous precursor to the film too far uphill, by a mean 1.6 to 1.9 eV a molecule (47% to 57% of the mean size). Their spread doesn't show this error, and how it's shared among the steps is unknown.", "A random 162 steps were searched again on PET-MAD alone, about three times as hard and from another seed. In rev-vdW-DF2 its top was over 0.1 eV lower (about 14% of a typical barrier) in 24, and that much higher in 11. Only 10 of the lower ones were converged saddles that lead to the products, and those were at most 0.5 eV lower.", "As a test of the program alone, VASP made r²SCAN+rVV10 single points on the same structures for 1099 steps of smaller fragments without spin. Its barriers differed from our DFT code's by a mean 0.004 eV (0.6% of their mean size), and by at most 0.03."], "outcome": "On the lowest proposed path DFT couldn't converge this step's saddle, so the barrier is only an estimate, which may be too high or too low. The top is no stationary point: DFT relaxed it with its reacting coordinates held where PET-MAD's path was highest, and with springs on any other bond within the adsorbate that was about to part. ", "reaction_energy_eV": {"rev-vdW-DF2": 0.27, "r²SCAN+rVV10": 0.26, "optB88-vdW": 0.36, "RPBE": 0.2, "range": "0.16 eV, 59% of their mean size (0.10 eV without RPBE)", "signs": "agree"}, "in_rev-vdW-DF2": {"apart": {"CoCl2*": "Co to 2 Co and 2 Si; Cl to 1 Co (×2)", "SiI3*": "I to 1 Co; Si to 1 Co and 1 Si; I to 1 Si", "CoCl*": "Co to 4 Co and 6 Si; Cl to 1 Co and 1 Si", "SiClI3*": "I to 1 Co (×2)"}, "at_the_top": {"bonds_to_the_slab_Å": {"Co1–Si(s)": [2.26, 2.35, 2.55, 2.69, 2.73, 2.81], "Co1–Co(s)": [2.58, 2.63, 2.74], "Cl2–Co(s)": [2.34], "Cl3–Co(s)": [2.29], "I4–Si(s)": [3.03], "Si5–Si(s)": [2.38], "I7–Co(s)": [2.7]}, "own_bonds_Å": {"Co1–Cl2": 2.4, "Co1–Cl3": 2.46, "I4–Si5": 2.63, "Si5–I6": 2.48, "Si5–I7": 2.58}, "bader_charge_e": -0.96, "bader_charges_e": {"Co1": 0.16, "Cl2": -0.5, "Cl3": -0.49, "I4": -0.28, "Si5": 0.79, "I6": -0.38, "I7": -0.27}, "work_function_eV": {"clean": 5.09, "with_it": 4.98}, "d_band_centre_of_the_bonded_atoms_when_clean_eV": -1.24, "moment_of_the_cell_μB": 1.1, "largest_move_of_a_slab_atom_Å": 0.2, "wavenumbers_cm-1": "21i 17 24 39 42 54 55 60 70 78 89 96 103 136 163 186 226 235 244 280 354", "structure_Å": "Co1 0.00 0.00 0.43; Cl2 -1.39 -0.96 2.13; Cl3 1.67 0.48 2.16; I4 6.96 -3.05 2.59; Si5 5.10 -1.23 2.18; I6 5.39 0.45 3.98; I7 3.18 -2.86 2.73; Co(s) -0.61 1.43 -1.83; Si(s) 1.30 0.16 -1.92; Si(s) -1.29 -0.75 -1.96; Co(s) -2.34 -1.12 0.00; Co(s) 2.49 0.55 0.03; Si(s) -1.97 1.22 0.02; Si(s) -0.55 -2.65 0.02; Si(s) 0.66 2.11 -0.03; Si(s) 1.86 -1.66 -0.11; Si(s) 8.33 -3.34 -0.09; Si(s) 4.38 -0.74 -0.04; Co(s) 3.67 -3.02 0.08"}}, "notes": ["SiClI3* is taken as it lands from the gas, with no full bond from its Si to the slab. A form with one may be much lower, and may be the one in which it lands on another face."], "run_times": ["a search for a fragment's poses with the learned potential PET-MAD (93 atoms): 622 s on 16 vCPUs (AMD EPYC).", "a search for a step's saddles with the learned potential PET-MAD (97 atoms): 4,893 s on 16 vCPUs (AMD EPYC).", "rev-vdW-DF2 search for a saddle and its ends in our DFT code, with the learned potential PET-MAD choosing the steps (97 atoms): 5,637 s on 16 vCPUs (Intel Xeon).", "rev-vdW-DF2 relaxation of a slab in our DFT code (90 atoms): 25 s on 16 vCPUs (AMD EPYC).", "rev-vdW-DF2 single point on a slab in our DFT code, with a search for lower electronic states, 3 runs (90 to 97 atoms): 59 to 470 s each on 16 vCPUs (AMD EPYC, Intel Xeon).", "r²SCAN+rVV10 single point on a slab in our DFT code, with a search for lower electronic states, 2 runs (90 to 97 atoms): 132 to 842 s each on 16 vCPUs (AMD EPYC, Intel Xeon).", "optB88-vdW single point on a slab in our DFT code, with a search for lower electronic states, 2 runs (90 to 97 atoms): 154 to 246 s each on 16 vCPUs (AMD EPYC, Intel Xeon).", "RPBE single point on a slab in our DFT code, with a search for lower electronic states, 2 runs (90 to 97 atoms): 38 to 189 s each on 16 vCPUs (AMD EPYC).", "searches for saddles and their ends with a learned potential, and not DFT (97 atoms): 28 s on one shared H100.", "rev-vdW-DF2 force constants of an adsorbate by finite differences in our DFT code, 2 runs (97 atoms): 739 to 967 s each on 16 vCPUs (AMD EPYC, Intel Xeon)."]}